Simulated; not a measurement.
{"formula": "CoNi2AuAl4", "space_group": "R-3m", "property": "orbital make-up of the electronic states", "method": {"name": "r²SCAN, with Löwdin's projections of the states", "program": "our DFT code", "known_error": "In our tests on 61 crystals, our DFT code and VASP agreed within 0.05 eV on a centre and 1 point on a share nine times in ten, but another choice of orbitals often changes a share by 10 to 60% of itself, and typically moves a centre by 0.1 eV, or by 0.3 for an early metal's d and 0.7 for a metal's p."}, "notes": ["Our DFT code projects the states on free atoms' orbitals, made orthogonal by Löwdin's method, and our own script averages over energy, so counts and shares are approximate.", "A shell's centre is the mean energy of the middle 80% of its filled states, over all its element's atoms, and its marks are the means around their 10% and 90% points. Its count includes its share of the bonds, so a formally empty shell has one too.", "Energies are from the Fermi level, and states are counted down to −12 eV, or −17 for Al 3p. A shell may have gaps between its marks, so its centre is a mean and needn't be a level. Weight in a distant band can pull a mark far out, and the centre too.", "Densities of states are of both spins, and are converged to about 5%, except beside narrow peaks and in dips. Those at the Fermi level are averaged over about 0.1 eV, so beside a steep edge they take in its tail.", "The rest of the states lies in shells that aren't named, such as most elements' outer s, or in no orbital, as between the atoms. Most metals' empty p shells aren't projected on, so their neighbours' counts and shares take in part of that weight.", "These states are calculated without spin–orbit coupling, which would split Au 5d.", "The remaining notes are on the crystal's structure and ground state.", "r²SCAN puts the magnetic metals Cr, Fe and Co too low in energy beside many of their compounds, so one that has been made can seem unstable, most of all where that element is among its competing phases.", "r²SCAN can give a metal moments that are too large, or that the real one lacks, and can choose the wrong order."], "structure": {"cell": {"a": 4.138, "c": 20.762}, "sites": [["Co", "3a", 0, 0, 0], ["Ni", "6c", 0, 0, 0.2548], ["Au", "3b", 0, 0, 0.5], ["Al", "6c", 0, 0, 0.117], ["Al", "6c", 0, 0, 0.3707]], "relaxed_in": "r²SCAN", "starting_structure": "a calculated one from the Alexandria database"}, "values": {"filled_shells": {"Co 3d": {"electrons_per_atom": 8.0, "centre_eV": -2.32, "lower_mark_eV": -4.1, "upper_mark_eV": -1.1}, "Ni 3d": {"electrons_per_atom": 9.0, "centre_eV": -2.4, "lower_mark_eV": -3.9, "upper_mark_eV": -1.2}, "Au 5d": {"electrons_per_atom": 9.5, "centre_eV": -6.64, "lower_mark_eV": -7.8, "upper_mark_eV": -4.3}, "Al 3p": {"electrons_per_atom": 2.4, "centre_eV": -4.74, "lower_mark_eV": -8.9, "upper_mark_eV": -1.2}}, "states_at_the_fermi_level_per_eV_per_atom": 0.26, "mean_states_per_eV_per_atom_in_ranges_from_the_fermi_level": {"−1.5 to 0 eV": 0.49, "−0.3 to 0 eV": 0.26, "0 to 0.3 eV": 0.33, "0 to 1.5 eV": 0.29}, "shares_at_the_fermi_level_percent": {"Al 3p": 30, "Ni 3d": 28, "Co 3d": 23, "Au 5d": 3, "the rest": 16}, "states_at_the_fermi_level_per_eV_per_atom_of_its_element": {"Co 3d": 0.48, "Ni 3d": 0.29, "Au 5d": 0.062, "Al 3p": 0.15}}, "ground_state": {"method": "r²SCAN", "program": "our DFT code", "energy_above_hull_meV_per_atom": 74, "magnetic_order": "antiferromagnetic"}, "notes_on_the_results": {"notes": ["Within 1.5 eV of the Fermi level the density of states, per eV and atom and averaged over about 0.1 eV, is highest (0.86) at the lower end of that range. Within 1.5 eV of the Fermi level it is lowest (0.20) at +1.35 eV."]}, "run_times": {"this_property": ["Our DFT code, r²SCAN single point with density of states (16 atoms, 10×10×10 k-mesh, 18×18×18 k-mesh for the density of states, spin-polarised): 2.0 min on 16 vCPUs (Intel Xeon)."]}}